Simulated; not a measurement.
{"material": "amorphous SiO₂/largely crystalline HfO₂ with an oxide layer of 75% V and 25% Sn", "family": "dipole layers between amorphous silica and largely crystalline hafnia", "design": {"dopant": "Sn", "codopant": "V", "share": 75}, "added_cations_1e14_per_cm2": {"Sn": 1.81, "V": 5.44}, "method": "Learned potentials made this structure. NEP89 quenched the two films, and PET-MAD relaxed them, and then, with every mass set to 25 u, melted the middle of the stack at 5000 K, held it at 3200 K for 4.5 ps, cooled it to 1400 K in 9 ps and then to 100 K, and relaxed it. r²SCAN at 500 eV (PAW, Γ point, dipole correction) then relaxed it for up to 12 steps, towards 0.12 eV/Å. Atoms tagged 0 stayed where the potentials put them, and those tagged 2 moved as one body. The undoped stacks' and crystalline oxides' values were calculated beforehand in the DFT code, with the same PAW files. A threshold shift is the vacuum step of a blank, which is the same stack with a layer of HfO₂, less this stack's.", "check_against_measurements": "This method missed its check: for six elements, differences between mean shifts were 0.32 V off, where 0.25 was allowed and predicting no change gives 0.44. That supports a large change's direction, and not its size. The other quantities are unchecked. No measured shift was compared for Sn. No measured shift was compared for V.", "limits": "There is no silicon channel, gate metal or fixed charge, and the layer was put at the interface by hand. The potentials have no explicit long-range electrostatics. PET-MAD's energies favour large dipoles more than r²SCAN's do, so it probably exaggerates differences between layers. The slab's free faces can set its gap. The melt's height is fixed by an assumed volume for each oxide, which the added thickness mostly repeats.", "note": "This is one small glass. Its step scatters from glass to glass by 0.6 to 1.2 V, depending on the layer, so only the mean of many is a prediction. A state's shares are as the DFT code divides it among the atoms, and another division would give other shares.", "zero_of_the_shifts": "The blank only adds HfO₂ to HfO₂, which should shift nothing, yet its vacuum step lies 0.26 ± 0.05 V from that of the stack with no layer, for an unknown cause. So the zero of these shifts is unsure by about that much, and those from the blank were mostly more negative than the measured ones. This layer's mean shift is negative from the blank and positive from the stack with no layer, so the calculation doesn't show which way it moves a threshold.", "threshold_shift_of_all_cells_V": {"mean": -0.144, "standard_error": 0.078, "cells": 119, "mean_from_the_stack_with_no_layer": 0.134}, "r2SCAN": {"vacuum_step_hafnia_less_silica_eV": -0.35, "slab_gap_eV": 1.552, "highest_filled_state_shares": {"O": 0.94, "Si": 0.0, "Hf": 0.06, "Sn": 0.0, "V": 0.0}, "lowest_empty_state_shares": {"O": 0.27, "Si": 0.01, "Hf": 0.01, "Sn": 0.02, "V": 0.69}, "threshold_shift_V": -1.112, "largest_force_left_eV_per_angstrom": 0.112, "dopants": {"Sn": {"effective_coordination_number": 5.72, "oxygen_bond_angstrom": 2.068, "share_of_its_oxygens_on_Si": 0.0, "share_of_its_oxygens_on_Hf": 0.75}, "V": {"effective_coordination_number": 4.05, "oxygen_bond_angstrom": 1.734, "share_of_its_oxygens_on_Si": 0.12, "share_of_its_oxygens_on_Hf": 0.62}}, "Si_O_Si_bridges": 46, "oxygens_on_one_Si": 4, "O_O_bonds": 0}, "structure_from_the_learned_potentials": {"cell_angstrom": [10.5, 10.5, 30.0], "elements": "O Si O O O O O O O O O O O Si Si Si O O Si Si O O O O Si Si O Si Si O Si O Si O O O O Si O Si Si O O O Si O O O O O Si O O O O O O O Si O Si O Si O O Si Si Si Si O O O Hf O O Hf Hf O O O O O O O O O O O O Hf O O O Hf O Hf O O O O O O Hf O Hf O O Hf Hf Hf O O Hf O O O Hf Hf O O O O Hf O Hf Hf O Hf O Hf O Hf O O Hf Hf O O O Hf O O O Hf O O O Sn Sn O V V O O V V O V O O O O O O O O V O O O O", "tags": "011001110001000011001101111100011001001110000010100101100001111000110011111211222221112122211112112122211122112122221122112121221122211222111212111111111111111111111111111", "positions_angstrom": [[9.02, 7.674, 6.16], [8.326, 7.214, 12.245], [3.038, 6.148, 10.902], [6.569, 7.898, 8.77], [5.704, 0.952, 7.812], [2.266, 8.127, 12.364], [6.983, 6.434, 12.648], [2.713, 1.83, 9.459], [7.184, 9.766, 6.223], [5.627, 4.313, 5.594], [6.888, 3.154, 7.479], [0.89, 2.591, 11.059], [9.786, 10.264, 6.12], [10.114, 6.482, 6.498], [3.222, 9.884, 6.441], [6.782, 3.162, 5.851], [9.655, 6.408, 12.645], [1.62, 5.653, 13.162], [4.653, 4.762, 6.86], [9.652, 3.538, 6.135], [5.628, 6.152, 10.471], [0.816, 7.204, 10.41], [3.261, 10.345, 7.993], [5.748, 2.884, 9.818], [5.62, 5.793, 12.055], [1.912, 6.133, 9.756], [1.971, 9.762, 10.207], [0.013, 5.273, 13.466], [9.175, 4.836, 8.757], [6.327, 1.685, 5.36], [5.993, 0.391, 6.288], [7.478, 10.26, 10.373], [1.298, 8.599, 11.126], [0.166, 2.249, 5.993], [3.303, 5.57, 6.436], [10.009, 3.877, 12.758], [5.41, 5.811, 7.826], [2.508, 6.942, 6.852], [0.101, 9.869, 14.266], [5.251, 2.907, 11.356], [7.759, 8.831, 9.529], [2.224, 7.022, 8.445], [3.272, 8.268, 6.36], [9.987, 6.098, 8.09], [8.67, 9.215, 6.651], [1.891, 0.118, 5.819], [8.292, 7.793, 10.707], [4.352, 3.371, 7.697], [6.136, 1.6, 11.868], [10.084, 5.055, 5.688], [0.534, 0.724, 6.523], [9.74, 4.459, 10.209], [1.067, 7.062, 6.141], [10.437, 9.363, 11.641], [5.773, 4.182, 12.188], [8.748, 9.251, 8.272], [8.274, 3.358, 5.279], [9.363, 3.619, 7.718], [5.638, 2.512, 8.285], [3.608, 3.099, 11.38], [7.622, 1.044, 11.421], [4.34, 6.347, 12.944], [9.909, 3.248, 11.27], [4.597, 10.316, 5.72], [0.81, 0.624, 8.152], [6.348, 6.304, 9.026], [2.288, 3.082, 10.379], [2.791, 6.56, 12.45], [2.168, 0.381, 9.042], [7.698, 5.417, 9.021], [8.362, 8.51, 13.262], [1.899, 4.48, 9.556], [0.595, 7.538, 19.497], [8.676, 2.962, 15.934], [9.068, 7.221, 19.455], [1.963, 0.763, 24.288], [5.453, 2.49, 17.436], [4.107, 6.408, 16.433], [3.712, 7.162, 24.72], [3.712, 9.968, 24.661], [7.21, 9.97, 24.668], [7.214, 1.912, 24.719], [3.712, 4.719, 24.666], [7.408, 3.566, 21.06], [0.557, 5.936, 20.601], [3.652, 8.598, 21.064], [8.952, 4.766, 22.712], [1.543, 7.923, 15.846], [8.961, 7.487, 22.905], [8.961, 0.765, 24.291], [5.461, 10.014, 22.707], [6.576, 7.89, 16.882], [9.067, 4.247, 19.046], [5.584, 10.425, 20.635], [7.923, 9.48, 18.494], [1.962, 6.013, 24.293], [4.155, 9.841, 16.737], [1.598, 0.065, 16.329], [8.951, 10.014, 22.707], [2.3, 4.251, 16.278], [7.21, 4.721, 24.674], [5.461, 4.765, 22.711], [5.463, 0.764, 24.292], [5.254, 6.407, 19.004], [9.551, 4.579, 16.892], [3.811, 0.788, 20.979], [3.712, 1.91, 24.718], [0.213, 3.35, 23.193], [8.52, 7.731, 17.533], [1.959, 4.32, 20.609], [1.96, 4.761, 22.71], [7.936, 5.786, 17.081], [3.714, 8.599, 23.19], [1.963, 2.235, 22.901], [5.462, 7.486, 22.907], [1.96, 10.01, 22.705], [1.911, 0.735, 20.623], [8.879, 2.398, 20.184], [0.21, 9.969, 24.658], [0.213, 7.162, 24.718], [0.004, 8.81, 17.838], [2.275, 10.266, 18.892], [0.213, 8.598, 23.189], [7.104, 8.907, 21.143], [7.212, 3.355, 23.195], [8.76, 9.747, 20.453], [7.214, 7.163, 24.721], [3.713, 3.35, 23.192], [0.066, 3.455, 21.119], [5.497, 4.904, 20.554], [0.214, 1.91, 24.717], [8.961, 6.016, 24.296], [5.464, 2.237, 22.907], [0.182, 8.822, 20.948], [8.867, 5.414, 20.665], [5.463, 6.014, 24.296], [8.962, 2.238, 22.904], [0.211, 4.72, 24.664], [10.198, 0.831, 20.396], [5.789, 5.723, 17.165], [2.398, 4.782, 18.639], [1.962, 7.484, 22.903], [3.396, 2.013, 17.271], [7.212, 8.604, 23.192], [7.063, 6.076, 20.853], [1.967, 2.474, 19.581], [10.233, 5.179, 15.043], [2.243, 6.258, 16.913], [6.043, 9.696, 17.601], [3.689, 6.102, 20.772], [2.048, 3.31, 17.675], [8.372, 1.448, 16.658], [2.548, 7.489, 18.701], [0.423, 3.031, 17.486], [0.275, 9.013, 16.107], [9.516, 9.763, 13.047], [7.508, 0.867, 20.652], [3.974, 7.515, 19.778], [8.443, 0.612, 12.791], [3.8, 3.639, 21.13], [8.661, 2.229, 10.939], [6.64, 0.923, 16.419], [9.404, 8.095, 15.727], [5.701, 3.962, 16.186], [9.432, 0.253, 16.29], [5.138, 8.929, 19.251], [2.867, 0.239, 17.349], [5.682, 3.953, 18.724], [0.324, 6.134, 17.604], [8.352, 1.83, 18.303], [5.546, 0.866, 18.739]]}, "structure_after_r2SCAN": {"cell_angstrom": [10.5, 10.5, 30.0], "elements": "O Si O O O O O O O O O O O Si Si Si O O Si Si O O O O Si Si O Si Si O Si O Si O O O O Si O Si Si O O O Si O O O O O Si O O O O O O O Si O Si O Si O O Si Si Si Si O O O Hf O O Hf Hf O O O O O O O O O O O O Hf O O O Hf O Hf O O O O O O Hf O Hf O O Hf Hf Hf O O Hf O O O Hf Hf O O O O Hf O Hf Hf O Hf O Hf O Hf O O Hf Hf O O O Hf O O O Hf O O O Sn Sn O V V O O V V O V O O O O O O O O V O O O O", "tags": "011001110001000011001101111100011001001110000010100101100001111000110011111211222221112122211112112122211122112122221122112121221122211222111212111111111111111111111111111", "positions_angstrom": [[9.02, 7.674, 6.16], [8.34, 7.245, 12.228], [3.07, 6.192, 10.878], [6.569, 7.898, 8.77], [5.704, 0.952, 7.812], [2.266, 8.152, 12.348], [6.999, 6.461, 12.636], [2.704, 1.83, 9.464], [7.184, 9.766, 6.223], [5.627, 4.313, 5.594], [6.888, 3.154, 7.479], [0.889, 2.599, 11.072], [9.786, 10.264, 6.12], [10.114, 6.482, 6.498], [3.222, 9.884, 6.441], [6.782, 3.162, 5.851], [9.676, 6.437, 12.57], [1.639, 5.67, 13.097], [4.653, 4.762, 6.86], [9.652, 3.538, 6.135], [5.632, 6.15, 10.464], [0.823, 7.21, 10.403], [3.261, 10.345, 7.993], [5.749, 2.905, 9.811], [5.637, 5.815, 12.052], [1.922, 6.143, 9.763], [1.993, 9.764, 10.201], [0.033, 5.332, 13.429], [9.175, 4.836, 8.757], [6.327, 1.685, 5.36], [5.993, 0.391, 6.288], [7.463, 10.286, 10.348], [1.296, 8.61, 11.112], [0.166, 2.249, 5.993], [3.303, 5.57, 6.436], [10.019, 3.917, 12.754], [5.41, 5.811, 7.826], [2.508, 6.942, 6.852], [0.14, 9.999, 14.162], [5.252, 2.929, 11.353], [7.749, 8.845, 9.524], [2.224, 7.022, 8.445], [3.272, 8.268, 6.36], [9.987, 6.098, 8.09], [8.67, 9.215, 6.651], [1.891, 0.118, 5.819], [8.285, 7.819, 10.692], [4.352, 3.371, 7.697], [6.125, 1.616, 11.848], [10.084, 5.055, 5.688], [0.534, 0.724, 6.523], [9.752, 4.463, 10.2], [1.067, 7.062, 6.141], [10.42, 9.374, 11.58], [5.779, 4.202, 12.18], [8.748, 9.251, 8.272], [8.274, 3.358, 5.279], [9.363, 3.619, 7.718], [5.638, 2.512, 8.285], [3.612, 3.105, 11.376], [7.61, 1.066, 11.402], [4.359, 6.383, 12.921], [9.911, 3.267, 11.28], [4.597, 10.316, 5.72], [0.81, 0.624, 8.152], [6.348, 6.304, 9.026], [2.286, 3.084, 10.39], [2.813, 6.594, 12.429], [2.168, 0.381, 9.042], [7.698, 5.417, 9.021], [8.412, 8.536, 13.238], [1.907, 4.49, 9.576], [0.607, 7.758, 19.418], [8.638, 3.207, 15.848], [9.08, 7.47, 19.37], [1.958, 1.005, 24.172], [5.465, 2.724, 17.315], [4.084, 6.637, 16.338], [3.707, 7.404, 24.603], [3.707, 10.21, 24.544], [7.206, 10.212, 24.552], [7.208, 2.154, 24.602], [3.707, 4.961, 24.549], [7.424, 3.808, 20.936], [0.563, 6.167, 20.512], [3.626, 8.851, 20.938], [8.947, 5.008, 22.596], [1.541, 8.138, 15.8], [8.956, 7.729, 22.788], [8.956, 1.007, 24.174], [5.456, 10.256, 22.59], [6.58, 8.121, 16.756], [9.06, 4.478, 18.929], [5.599, 10.666, 20.517], [7.927, 9.709, 18.36], [1.957, 6.255, 24.176], [4.192, 10.099, 16.583], [1.615, 0.278, 16.197], [8.946, 10.256, 22.59], [2.272, 4.484, 16.199], [7.205, 4.963, 24.557], [5.456, 5.007, 22.595], [5.458, 1.006, 24.176], [5.254, 6.643, 18.888], [9.54, 4.779, 16.848], [3.824, 1.036, 20.87], [3.707, 2.152, 24.602], [0.208, 3.592, 23.076], [8.512, 7.945, 17.437], [1.964, 4.559, 20.5], [1.955, 5.003, 22.594], [7.927, 6.008, 16.973], [3.709, 8.841, 23.073], [1.958, 2.477, 22.784], [5.457, 7.728, 22.79], [1.954, 10.252, 22.589], [1.935, 0.965, 20.522], [8.891, 2.618, 20.076], [0.205, 10.211, 24.542], [0.208, 7.404, 24.602], [0.021, 9.08, 17.787], [2.316, 10.528, 18.764], [0.208, 8.84, 23.072], [7.101, 9.15, 21.018], [7.207, 3.597, 23.079], [8.771, 9.962, 20.345], [7.209, 7.405, 24.604], [3.708, 3.592, 23.076], [0.048, 3.703, 20.998], [5.502, 5.15, 20.439], [0.209, 2.152, 24.601], [8.956, 6.258, 24.179], [5.46, 2.479, 22.79], [0.192, 9.06, 20.843], [8.869, 5.642, 20.571], [5.458, 6.256, 24.18], [8.957, 2.48, 22.788], [0.206, 4.962, 24.547], [10.204, 1.059, 20.275], [5.783, 5.941, 17.05], [2.406, 5.011, 18.537], [1.957, 7.726, 22.786], [3.403, 2.251, 17.156], [7.207, 8.846, 23.076], [7.07, 6.312, 20.743], [1.972, 2.719, 19.474], [10.268, 5.339, 14.998], [2.233, 6.472, 16.855], [6.05, 9.923, 17.482], [3.699, 6.352, 20.669], [2.039, 3.512, 17.584], [8.388, 1.666, 16.542], [2.552, 7.734, 18.588], [0.42, 3.205, 17.378], [0.292, 9.252, 16.076], [9.53, 9.821, 12.995], [7.515, 1.097, 20.516], [3.979, 7.759, 19.667], [8.404, 0.638, 12.776], [3.805, 3.888, 21.007], [8.661, 2.249, 10.936], [6.664, 1.152, 16.291], [9.406, 8.339, 15.673], [5.674, 4.193, 16.05], [9.484, 0.5, 16.163], [5.134, 9.164, 19.13], [2.891, 0.47, 17.214], [5.693, 4.191, 18.594], [0.303, 6.365, 17.543], [8.354, 2.047, 18.189], [5.54, 1.092, 18.613]]}, "run_times": ["melt and quench of 2 cells with the learned potential PET-MAD, 64 runs (171 atoms): 2,137 to 6,844 s each on 4 vCPUs (AMD EPYC, Intel Xeon).", "r²SCAN relaxation, 128 runs (171 atoms): 112 to 1,856 s each on 16 vCPUs (AMD EPYC, Intel Xeon).", "HSE06 single point, 4 runs (171 atoms): 634 to 1,281 s each on 16 vCPUs (AMD EPYC, Intel Xeon)."]}